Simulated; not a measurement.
{"formula": "Ca3Bi2O7", "space_group": "Cmc2_1", "property": "lattice thermal conductivity", "of": {"temperature_K": 300}, "method": {"name": "harmonic phonons by finite displacements in r²SCAN", "program": "Our DFT code for the forces and phonopy 4.13 for the interpolation, with our own scripts for the force constants and sums", "known_error": "In our tests of r²SCAN, 11 of 136 crystals with a measured structure had an imaginary mode, and in 7 crystals whose lowest mode was at 20i to 73i cm⁻¹, VASP's lay within 9 cm⁻¹ of it."}, "notes": ["The electrons are smeared by 0.15 eV, which weakens any anomaly that comes from the Fermi surface.", "In a metal an imaginary mode can depend on the functional: in our test on a compound without moments, one of about 70i cm⁻¹ in r²SCAN was a real 75 in PBEsol.", "The k-points can move a metal's low modes far: in our tests a denser mesh raised one by half in one metal, and made a large imaginary one real in another.", "The vibrations are calculated without spin–orbit coupling, which can shift them with such heavy atoms."], "caution": "Some of these results are doubtful; see the notes after them.", "structure": {"cell": {"a": 20.144, "b": 5.811, "c": 6.051}, "sites": [["Ca", "4a", 0, 0.2299, 0], ["Ca", "8b", 0.1958, 0.2394, 0.1231], ["Bi", "8b", 0.1039, 0.2548, 0.5566], ["O", "4a", 0, 0.3892, 0.6286], ["O", "8b", 0.0772, 0.0591, 0.2464], ["O", "8b", 0.135, 0.444, 0.8538], ["O", "8b", 0.2047, 0.1306, 0.4993]], "relaxed_in": "r²SCAN", "starting_structure": "a calculated one from the Materials Project"}, "values": {"conductivity_W_per_m_K": null}, "ground_state": {"method": "r²SCAN", "program": "our DFT code", "energy_above_hull_meV_per_atom": 64, "magnetic_order": "none"}, "notes_on_the_results": {"notes": ["No conductivity was calculated, since the Boltzmann equation needs every phonon to be real.", "The imaginary modes weren't calculated again with more k-points, although too few can make one where the bands are steep.", "There are imaginary modes at 6 of the 6 wavevectors that were calculated. The lowest calculated mode is 594i cm⁻¹ at Γ. It has 100% of its kinetic energy on O. O moves furthest. So the crystal, as calculated, would distort at 0 K.", "The remaining notes are on the crystal's structure and ground state.", "By the formula's charges, its Bi has a partly filled s shell, so in the real crystal those ions may split into two valences and open a gap. In our tests BaBiO₃, SrBiO₃ and BiO₂ were metals with one Bi site, but had gaps in lower forms with two."]}, "run_times": {"this_property": ["Our DFT code, r²SCAN single point, 168 runs: from 26 s (24 atoms, 160 k-points) to 2.3 min (48 atoms, 80 k-points) on 16 vCPUs (AMD EPYC), summing to 3.9 h.", "phonopy, phonon spectrum and thermal properties from given force constants (24 atoms): 2 s on 4 vCPUs (Intel Xeon).", "phonopy, phonon density of states from given force constants (24 atoms): 2 s on 4 vCPUs (Intel Xeon).", "Together these used 62 vCPU-hours."]}}